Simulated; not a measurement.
{"formula": "Sr3Sc2Bi4", "space_group": "C2/m", "property": "band gap under pressure", "method": {"name": "r²SCAN+rVV10, from cells of slightly less and more volume with the shape and atoms relaxed, at 0 K", "program": "dft", "known_error": "In our tests of r²SCAN on nine mostly stiff crystals without moments, the gap's dE/d ln V was on average 1.0 eV from the measured one and its dE/dP 7 meV per GPa, though a soft crystal's error per GPa can be many times that."}, "notes": ["The remaining notes are on the crystal's structure and ground state.", "The ground state's two gaps alone don't show whether spin–orbit coupling has inverted the bands.", "Without spin–orbit coupling, the gap in r²SCAN+rVV10 of a compound of Pb, Bi or Po can be far wider than the real one, as it is in PbTe and Bi₂Te₃.", "With spin–orbit coupling a gap in r²SCAN+rVV10 is usually too narrow, unless the bands are inverted, so it needn't be nearer the real one than the gap without."], "caution": "Some of these results are doubtful; see the notes after them.", "values": {"gap_slope_with_pressure_meV_per_GPa": -92.7, "gap_slope_with_log_volume_eV": 2.55, "least_direct_gap_slope_with_log_volume_eV": 1.39, "hydrostatic_bulk_modulus_GPa": 27.6}, "structure": {"cell": {"a": 15.142, "b": 4.785, "c": 10.553, "beta": 124.25}, "sites": [["Sr", "2a", 0, 0, 0], ["Sr", "4i", 0.3657, 0, 0.2636], ["Sc", "4i", 0.3212, 0, 0.6505], ["Bi", "4i", 0.0877, 0, 0.4037], ["Bi", "4i", 0.3224, 0, 0.916]], "relaxed_in": "r²SCAN+rVV10", "starting_structure": "a calculated one from the Alexandria database"}, "ground_state": {"method": "r²SCAN+rVV10", "program": "dft", "energy_above_hull_meV_per_atom": 75, "band_gap_eV": 0.54, "band_gap_with_spin_orbit_eV": 0.23, "magnetic_order": "none"}, "notes_on_the_results": {"notes": ["With 2% less and more volume (steps of 0.02 in ln V), and the shape and atoms relaxed, the pressure changes by +0.58 and −0.52 GPa, which is a bulk modulus of 27.6 GPa. Each 1% of volume changes a by 0.37%, b by 0.20% and c by 0.48%, and the angles too.", "The r²SCAN+rVV10 gap changes by −50 meV when squeezed and by +52 meV when stretched, so dE/d ln V is 2.55 eV and dE/dP is −92.7 meV per GPa.", "The least direct gap changes by −27 meV when squeezed and by +28 meV when stretched, so its dE/d ln V is 1.39 eV and its dE/dP is −50.5 meV per GPa.", "Spin–orbit coupling more than halves the gap in r²SCAN+rVV10, so these values, which leave it out, may be far off."]}, "run_times": {"this_property": ["r²SCAN+rVV10 relaxation in a fixed cell, 7 runs (9 atoms, 135 k-points): from 10 s (1 step) to 24 s (6 steps) on 16 vCPUs (AMD EPYC), summing to 2.1 min.", "r²SCAN+rVV10 single point with band energies, 3 runs (9 atoms, 81 k-points): from 8 s to 10 s (both of those: bands at 44 k-points) on 16 vCPUs (AMD EPYC), summing to 27 s.", "Together these used 41 vCPU-minutes."]}}